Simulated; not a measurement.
{"formula": "CdAs2", "space_group": "I4_122", "property": "band gap's change with temperature", "method": {"name": "the non-adiabatic theory of Allen, Heine and Cardona, with r²SCAN's electrons and harmonic phonons from displaced atoms in a supercell", "program": "VASP 6.6.1, with our DFT code for the Born charges, the electronic permittivity and the expansion's effect on the gap; UPET 0.3.1 for the learned potentials; phonopy 4.13.0 to test the phonons; and our own scripts for the force constants, the longest polar waves, Fröhlich's estimate and the expansion", "known_error": "In our tests on tetrahedral group IV, III–V and II–VI semiconductors, 12 slopes near 300 K were typically 12% off measurement, mostly too gentle, and 15 zero-point shifts 40% off (most against the values in Miglio et al., arXiv:2011.12765), mostly too large in size, but other crystals may err far more: in LiH the method missed nearly all of the gap's measured fall from 0 to 300 K."}, "notes": ["Each shift, and each change of the cell, is from the static crystal, whose atoms are at rest. A band edge's shift is positive upward in energy. The edges' wave vectors are the ground state's, and a real or warm crystal may order its valleys otherwise. Excitons, spin–orbit coupling and the phonons' anharmonicity are left out.", "The thermal expansion is by the quasi-harmonic approximation to first order, in the learned potential PET-OMAD, on a structure that the potential relaxed and DFT didn't. Its strains are put on the cell that is given, and DFT gives their effect on the gap.", "Such potentials' expansions are typically 10 to 20% off measurement, and sometimes far more, and they often err on which axis expands more.", "The phonons were calculated in one supercell, of 48 atoms and with one wave vector for its electrons, and interpolated to a mesh of 16×16×16, with a correction for longer polar waves.", "The interpolation has the atoms' dipoles but not their quadrupoles, which overstates the piezoelectric coupling to sound, and can steepen the gap's fall by a few hundredths of a meV/K.", "The vibrations are calculated without rVV10, in the cell that was relaxed with it.", "Fröhlich's binding, αħω, is what the field of the polar phonons alone would give a carrier at its band edge, and is only for comparison. Its mass is the square of the mean of √m over directions and over the edge's bands, a polar phonon's energy from the edge.", "A band edge's k is in the reciprocal vectors of the cell that is given."], "caution": "Some of these results are doubtful; see the notes after them.", "structure": {"cell": {"a": 7.98, "c": 4.693}, "sites": [["Cd", "4a", 0, 0, 0], ["As", "8f", 0.4397, 0.25, 0.125]], "relaxed_in": "r²SCAN+rVV10", "starting_structure": "a calculated one from the Materials Project"}, "values": {"slope_at_300_K_meV_per_K": null, "zero_point_shift_meV": null, "shift_at_300_K_meV": null, "change_from_0_to_300_K_meV": null, "band_gap_at_300_K_in_r²SCAN+rVV10_eV": null, "by_vibrations_at_a_fixed_lattice": {"slope_at_300_K_meV_per_K": -0.35, "zero_point_shift_meV": -28, "shift_at_300_K_meV": -118}, "valence_edge_at_a_fixed_lattice": {"at": "the zone-boundary point k = (1, 0, 0)", "slope_at_300_K_meV_per_K": 0.26, "zero_point_shift_meV": 19, "shift_at_300_K_meV": 85}, "conduction_edge_at_a_fixed_lattice": {"at": "Γ", "slope_at_300_K_meV_per_K": -0.09, "zero_point_shift_meV": -9, "shift_at_300_K_meV": -33}, "frohlich_coupling": {"hole": 0.37, "electron": 0.41}, "frohlich_binding_meV": {"hole": 5, "electron": 6}, "frohlich_mass_m_e": {"hole": 0.22, "electron": 0.26}, "mean_electronic_permittivity": 12.5, "mean_static_permittivity": 17.7, "mean_polar_phonon_meV": 14, "mean_phonon_meV": 18, "rms_displacement_along_one_axis_pm": {"As": {"0 K": 4.3, "300 K": 10.3}, "Cd": {"0 K": 4.7, "300 K": 13.8}}}, "measured": ["The measured band gap is 0.995 eV, an indirect gap, for light polarised along c, at 300 K, by optical absorption, on a single crystal, taken here to be of the form with space group I4_122 (quoted by Basalaev et al., 2017).", "A measured gap includes the effects of vibrations and of spin–orbit coupling, which usually narrow it, and an optical one is lower again by the exciton's binding. Where the gap is indirect, a value that isn't said to be direct or indirect may be the lowest direct gap.", "Measured: electronic permittivity 10 (high-frequency reflectivity).", "Measured: static permittivity 17 (in the basal plane, 295 K, far-infrared reflectivity)."], "ground_state": {"method": "r²SCAN+rVV10", "program": "our DFT code", "energy_above_hull_meV_per_atom": 0, "band_gap_eV": 0.62, "magnetic_order": "none"}, "notes_on_the_results": {"notes": ["The expansion changes the volume by +0.35% at 0 K and +0.89% at 300 K, by which temperature it has changed a by +0.29% and c by +0.31%.", "That would move the gap by −13 meV at 0 K and −23 meV at 300 K, with a slope of −0.063 meV/K.", "A check by a second learned potential gave no usable result.", "With that expansion the gap's shifts at 0 and 300 K would be −41 and −141 meV, with a slope of −0.415 meV/K. Those totals are too unsure to be among the values, and the shifts at a fixed lattice aren't those of a real crystal.", "Halving that mesh moves the shifts at 0 and 300 K by 8 and 2 meV, and the slope by 0.03 meV/K.", "A few long sound waves come out imaginary or next to zero from the interpolation, and the imaginary ones are left out.", "In VASP's runs for the vibrations, the gap between the wave vectors of the ground state's edges is 0.62 eV before any shift.", "The remaining notes are on the crystal's structure and ground state.", "At its size, the gap in r²SCAN+rVV10 is typically 20 to 40% too narrow, by our tests, and can be under half the real one."]}, "run_times": {"this_property": ["Our DFT code, r²SCAN single point (6 atoms, 160 k-points): 11 s on 4 vCPUs (AMD EPYC).", "Our DFT code, r²SCAN DFPT permittivity and Born charges with their ground state (6 atoms, 160 k-points, 1,440-point k-mesh for the field's response in a reduced basis): 8.9 min on 4 vCPUs (AMD EPYC).", "The learned potential PET-OMAD, relaxation, and quasi-harmonic phonons in supercells (6-atom unit cell): 1.7 min on 4 vCPUs (AMD EPYC).", "Our DFT code, r²SCAN+rVV10 single point, 4 runs (6 atoms, 256 k-points): 10 to 12 s each on 4 vCPUs (AMD EPYC), summing to 42 s.", "Our DFT code, r²SCAN+rVV10 single point with band energies, 10 runs (6 atoms, 160 k-points): from 12 s (bands at 34 k-points) to 18 s (bands at 12 k-points) on 4 vCPUs (AMD EPYC), summing to 2.4 min.", "The learned potential PET-MAD, relaxation, and quasi-harmonic phonons in supercells (6-atom unit cell): 48 s on 4 vCPUs (Intel Xeon)."]}}